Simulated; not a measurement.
{"property": "how strain changes a hop's barrier", "host": "bixbyite In2O3", "formula": "In2O3", "defect": "N on a site of O paired with a vacancy of O", "symbol": "N_O–v_O", "method": "Plane-wave PAW DFT, in a supercell of 160 sites with one k-point away from Γ, Gaussian smearing of 0.01 eV and no symmetry, at 0 K and without vibrations, dispersion or spin–orbit coupling. The starts are the lowest form and the highest saddle of the lowest path for long-range travel that a search with elastic bands had found in r²SCAN, without strain and with an older build. That path keeps the vacancy within 4.5 Å of the guest. r²SCAN relaxed the atoms to 0.005 eV/Å without strain, and to 0.01 at each strain of the series. The saddle, to twice those forces, came from a minimum-mode search that tested its curvature and order once but not its ends, and was mostly followed by relaxations across that mode and our own Newton steps along it. HSE06 and PBEsol each moved the atoms again, without strain. Each method has its own lattice and elastic constants, and its cutoff's middle is 570 eV in r²SCAN, 510 eV in HSE06 and 510 eV in PBEsol. Each relaxed cell was searched for lower electronic states. A strained one starts from the unstrained structure and magnetic order, so another form may come lower under strain. Dipoles come from the stress less the perfect supercell's, averaged over the defect's own symmetry. Charged formation energies have Kumagai and Oba's correction, with r²SCAN's static permittivity and its slope in the strain. Their dipoles take the band edge's own slope, in place of the program's estimated offset. A barrier is a plain difference of energies.", "known_error": "This kind missed its check against measurements. The main methods missed five measured migration volumes, all small, by 93% of their mean size on average. Only one was in a host with a gap, germanium, where r²SCAN has the right sign but over twice the size. No saddle's anisotropy was checked. A migration volume can depend on the supercell's size, mostly in oxides and Ge. In r²SCAN a larger supercell changed 13 of 77 migration volumes by over 10% and 0.5 Å³, with a median of 19% among those. Ten of them were among the 32 in oxides, and two among the five in Ge.", "definitions": "Strain and stress are positive in tension. The conventional cell's a lies along x and its b in the plane of x and y, and tensors are listed as xx, yy, zz, yz, xz and xy. The elastic dipole is minus the formation energy's slope in the strain, with the atoms' chemical potentials fixed. The relaxation volume is that energy's slope in the pressure, where 1 Å³ is 6.24 meV/GPa. It's the crystal's change of volume at a fixed number of sites. An atom's listed neighbours are only its nearest, and may leave out bonds that are over about a tenth longer. So these volumes and the series leave out the new site that a vacancy's atom may take elsewhere, which its formation volume and enthalpy would include. A charged defect's values depend on where its electrons go, and have the Fermi level tied to the valence band's top unless they name the conduction band. Where a strain splits either edge, dipoles and slopes take its mean. The barrier is the saddle's energy over the lowest form's, which needn't lie beside it, and leaves out the defect's formation. The migration dipole is the saddle's less the mean over the lowest form's orientations, and a positive migration volume means that pressure raises the barrier. Under biaxial strain the crystal is a film on the named plane with a free face, and under uniaxial stress a bar along the named direction with free sides, both by linear elasticity. Slopes are for the printed orientation under each equivalent plane or direction. The series takes at each sign the one that lowers the energy most, as if the defect could turn, and does so for the form and the saddle separately, so it gives the easiest copy of this hop, which needn't be enough for long-range travel. The barrier's slopes hold only while a strain splits the lowest form's orientations by less than kT.", "notes": ["Another saddle on the path lay within 0.15 eV of this one, and could become the highest under strain.", "Another form lay within 0.15 eV of the lowest, and could fall below it under strain.", "This charge needn't be the stable one at a given Fermi level."], "host_crystal": {"space_group": "Ia-3", "a_b_c_Å": {"r²SCAN": [10.157, 10.157, 10.157], "HSE06": [10.139, 10.139, 10.139], "PBEsol": [10.161, 10.161, 10.161]}, "volume_per_atom_Å3": {"r²SCAN": 13.1, "HSE06": 13.03, "PBEsol": 13.11}, "bulk_modulus_GPa": {"r²SCAN": 169, "HSE06": 171, "PBEsol": 159}, "elastic_constants_in_r²SCAN_GPa": {"C11": 254, "C12": 127, "C44": 65}, "band_gap_eV": {"r²SCAN": 1.67, "HSE06": 2.64, "PBEsol": 1.04}, "gap_under_pressure_meV_per_GPa": {"r²SCAN": 33.7, "HSE06": 37.1, "PBEsol": 33.1}}, "lowest_form": {"charge": 1, "net_spin_μB": 0, "structure_in_r²SCAN": {"point_group_within_0.1_Å": "1", "in_words": "One N has 4 In at 2.10 to 2.23 Å, and lies 0.23 Å from a site of O, which in the perfect crystal has 4 neighbours at a mean 2.19 Å. A site of O, which in the perfect crystal has 4 neighbours at a mean 2.19 Å, is empty, with 4 In at 2.28 to 2.47 Å from its middle.", "nearest_atoms_Å": ["N 0.03 0.22 -1.27", "In -1.22 -1.23 -0.40", "In 1.47 1.09 0.00", "In -1.46 1.34 -2.40", "In 1.37 -1.15 -2.42", "In 1.55 -1.23 2.73", "In -0.89 1.54 2.77"]}, "Bader_charges_and_volumes_in_r²SCAN": "N -1.50 e and 15.7 Å³; the perfect host's In +1.96 e and 12.3 Å³; the perfect host's O -1.30 e and 13.6 Å³", "elastic_dipole_eV": {"r²SCAN": [4.7, 5.7, 3.3, 0.5, 0.6, -1.3], "HSE06": [4.6, 5.7, 3.3, 0.7, 0.8, -1.3], "PBEsol": [4.3, 5.3, 3.1, 0.5, 0.5, -1.0]}, "relaxation_volume_Å3": {"r²SCAN": 4.3, "HSE06": 4.3, "PBEsol": 4.3}, "relaxation_volume_with_the_Fermi_level_at_the_conduction_band_Å3": {"r²SCAN": 9.7, "HSE06": 10.2, "PBEsol": 9.6}}, "saddle": {"charge": 1, "net_spin_μB": 0, "structure_in_r²SCAN": {"point_group_within_0.1_Å": "1", "in_words": "One N has 4 In at 2.05 to 2.21 Å, and lies on a site of O, which in the perfect crystal has 4 neighbours at a mean 2.19 Å. One O lies between the sites, with 2 In at 1.97 to 1.99 Å. A site of O, which in the perfect crystal has 4 neighbours at a mean 2.19 Å, is empty, with 4 In at 2.22 to 2.44 Å from its middle. A site of O, which in the perfect crystal has 4 neighbours at a mean 2.19 Å, is empty, with 4 In at 2.28 to 2.42 Å from its middle.", "nearest_atoms_Å": ["N -1.01 -1.78 1.53", "O 0.26 0.46 -0.41", "In 0.33 2.02 0.78", "In 0.37 -0.52 -2.14", "In -2.56 -0.77 0.65", "In 0.29 -3.20 0.57", "In 0.28 -1.02 3.10", "In -2.18 -3.20 2.75", "In 2.47 -0.76 0.67", "In 2.93 1.92 -2.43", "In -2.16 1.95 -1.68"]}, "Bader_charges_and_volumes_in_r²SCAN": "N -1.50 e and 15.0 Å³; O -1.30 e and 15.8 Å³", "elastic_dipole_eV": {"r²SCAN": [6.0, 11.0, 9.9, 2.1, -0.7, -1.2], "HSE06": [6.6, 11.3, 10.3, 1.7, -1.1, -1.3], "PBEsol": [5.4, 10.0, 9.0, 1.7, -0.8, -1.0]}, "relaxation_volume_Å3": {"r²SCAN": 8.5, "HSE06": 8.8, "PBEsol": 8.2}, "relaxation_volume_with_the_Fermi_level_at_the_conduction_band_Å3": {"r²SCAN": 13.9, "HSE06": 14.7, "PBEsol": 13.5}}, "hop": {"largest_moves_between_its_ends": "O by (-2.5, -0.4, 0.3) Å", "barrier_eV": {"r²SCAN": 1.66, "HSE06": 1.62, "PBEsol": 1.55}, "migration_dipole_eV": {"r²SCAN": [1.4, 6.4, 5.4, 2.1, -0.7, -1.2], "HSE06": [2.0, 6.7, 5.7, 1.7, -1.1, -1.3], "PBEsol": [1.2, 5.8, 4.8, 1.7, -0.8, -1.0]}, "migration_volume_Å3": {"r²SCAN": 4.2, "HSE06": 4.5, "PBEsol": 4.0}, "slopes_of_the_barrier": {"meV_per_%_of_biaxial_strain": {"(0 0 1)": {"r²SCAN": -25, "HSE06": -31, "PBEsol": -22}, "(0 1 0)": {"r²SCAN": -4, "HSE06": -12, "PBEsol": -2}, "(1 0 0)": {"r²SCAN": -103, "HSE06": -105, "PBEsol": -94}}, "meV_per_%_of_strain_under_uniaxial_stress": {"[1 1 0], [1 0 1]": {"r²SCAN": 8, "HSE06": 9, "PBEsol": 8}, "[1 -1 0]": {"r²SCAN": -25, "HSE06": -28, "PBEsol": -21}, "[1 0 -1]": {"r²SCAN": -10, "HSE06": -19, "PBEsol": -11}, "[0 1 -1]": {"r²SCAN": -8, "HSE06": -12, "PBEsol": -9}, "[0 1 1]": {"r²SCAN": -62, "HSE06": -59, "PBEsol": -54}}}, "classical_rates_with_an_assumed_prefactor_of_1e13_per_s": {"at_400_°C": {"log10_of_hops_per_s": {"r²SCAN": 0.6, "HSE06": 0.8, "PBEsol": 1.4}, "factor_at_1_GPa_of_pressure": {"r²SCAN": 0.64, "HSE06": 0.62, "PBEsol": 0.65}, "range_of_the_methods_in_decades": 0.8}}}, "agreement_of_the_methods": "Each of the defect's volumes and slopes has 3 methods. Of the 13 that aren't close to zero, they agree on every sign, and their range is a median 14% of the largest size.", "series_in_r²SCAN": {"hydrostatic_pressure": {"volume_change_%": [-1.5, 0.0, 1.5], "pressure_GPa": [2.63, 0.0, -2.44], "lowest_form": {"mean_distance_from_N_to_its_4_nearest_In_Å": [2.144, 2.155, 2.166], "mean_distance_from_an_empty_site_of_O_to_its_neighbours_Å": [2.352, 2.37, 2.389]}, "saddle": {"mean_distance_from_N_to_its_4_nearest_In_Å": [2.136, 2.146, 2.156], "mean_distance_from_an_empty_site_of_O_to_its_neighbours_less_any_that_has_left_its_site_Å": [2.324, 2.341, 2.357]}, "barrier_eV": [1.726, 1.662, 1.594]}, "biaxial_strain_on_(0 0 1)_unless_another_is_named": {"strain_%": [-2.0, -1.0, 0.0, 1.0, 2.0], "stress_GPa": [-5.35, -2.6, 0.0, 2.47, 4.81], "volume_change_per_unit_strain": 1.0, "lowest_form": {"plane": ["(0 1 0)", "(0 1 0)", null, "(0 0 1)", "(0 0 1)"], "mean_distance_from_N_to_its_4_nearest_In_Å": [2.138, 2.147, 2.155, 2.164, 2.174], "mean_distance_from_an_empty_site_of_O_to_its_neighbours_Å": [2.343, 2.357, 2.37, 2.378, 2.385]}, "saddle": {"plane": ["(0 1 0)", "(0 1 0)", null, "(1 0 0)", "(1 0 0)"], "mean_distance_from_N_to_its_4_nearest_In_Å": [2.129, 2.137, 2.146, 2.15, 2.154], "mean_distance_from_an_empty_site_of_O_to_its_neighbours_less_any_that_has_left_its_site_Å": [2.314, 2.327, 2.341, 2.349, 2.359]}, "barrier_eV": [1.703, 1.685, 1.662, 1.585, 1.511]}, "uniaxial_stress_along_[1 1 0]_unless_another_is_named": {"strain_%": [-1.0, 0.0, 1.0], "stress_GPa": [-1.76, 0.0, 1.7], "volume_change_per_unit_strain": 0.34, "lowest_form": {"direction": ["[1 0 -1]", null, "[1 -1 0]"], "mean_distance_from_N_to_its_4_nearest_In_Å": [2.154, 2.155, 2.159], "mean_distance_from_an_empty_site_of_O_to_its_neighbours_Å": [2.371, 2.37, 2.372]}, "saddle": {"direction": ["[1 1 0]", null, "[0 1 1]"], "mean_distance_from_N_to_its_4_nearest_In_Å": [2.145, 2.146, 2.148], "mean_distance_from_an_empty_site_of_O_to_its_neighbours_less_any_that_has_left_its_site_Å": [2.335, 2.341, 2.341]}, "barrier_eV": [1.665, 1.662, 1.626]}}, "run_times": ["r²SCAN relaxation and search for lower states of the perfect supercell, in the DFT code (160 atoms): 91 s on 16 vCPUs (AMD EPYC).", "r²SCAN relaxation and search for lower states, in the DFT code (159 atoms): 104 s on 16 vCPUs (AMD EPYC).", "r²SCAN relaxations and searches for lower states under strain of the perfect supercell, in the DFT code, 8 runs (160 atoms): 135 to 301 s each on 16 vCPUs (AMD EPYC).", "r²SCAN relaxations and searches for lower states under strain, in the DFT code (159 atoms): 559 s on 16 vCPUs (AMD EPYC).", "r²SCAN saddle search and search for lower states, in the DFT code (159 atoms): 327 s on 16 vCPUs (AMD EPYC).", "r²SCAN saddle searches and searches for lower states under strain, in the DFT code (159 atoms): 750 s on 16 vCPUs (AMD EPYC).", "HSE06 relaxation and search for lower states of the perfect supercell, in the DFT code (160 atoms): 33 s on one H200.", "HSE06 relaxation and search for lower states, in the DFT code (159 atoms): 39 s on one H200.", "HSE06 saddle search and search for lower states, in the DFT code (159 atoms): 44 s on one H200.", "PBEsol relaxation and search for lower states of the perfect supercell, in the DFT code (160 atoms): 94 s on 8 vCPUs (AMD EPYC).", "PBEsol relaxation and search for lower states, in the DFT code (159 atoms): 94 s on 8 vCPUs (AMD EPYC).", "PBEsol saddle search and search for lower states, in the DFT code (159 atoms): 116 s on 8 vCPUs (AMD EPYC)."]}